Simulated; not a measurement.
{"formula": "Mg3V2O8", "space_group": "R-3m", "property": "point defect", "of": {"defect": "Al on Mg's site"}, "method": {"name": "HSE06 supercell at one k-point, with the atoms held where r²SCAN left them after a search in PBEsol, and corrected for its size", "program": "VASP 6.6.1, with our DFT code for the band gap and the permittivities, and pydefect 0.10.1 for the correction"}, "notes": ["Charges from +1 to −1 were calculated, in a supercell of 78 atoms whose images lie 9.8 Å apart. There, at one mean-value k-point, away from Γ, VASP relaxed ten defect structures with PBEsol, and then, with r²SCAN, the best at each charge that the defect held. A relaxation stops, often at its first step in the second functional, once it is predicted to gain under 4 meV more in the first or 8 meV in the second, and that gain is counted. One that runs out of steps may have up to 50 meV left. The size correction (after Kumagai and Oba) uses a static permittivity of 8.4 to 9.3 by axis.", "Only the nearest neighbours are listed, so longer bonds may be left out.", "In such a compound of V, HSE06's gap may be too wide as well as too narrow, and the levels' depths err with it.", "The remaining notes are on the crystal's structure and ground state.", "In our tests on thirteen oxides of pentavalent V, the gap in r²SCAN was from 13% narrower than the measured one to 30% wider, and more often wider."], "caution": "Some of these results are doubtful; see the notes after them.", "structure": {"cell": {"a": 5.992, "c": 13.728}, "sites": [["Mg", "9d", 0.5, 0, 0.5], ["V", "6c", 0, 0, 0.3759], ["O", "6c", 0, 0, 0.2445], ["O", "18h", 0.154, 0.846, 0.5824]], "relaxed_in": "r²SCAN", "starting_structure": "a calculated one from the Materials Project"}, "values": {"host_band_gap_eV": 4.98, "stable_charges": [1, 0], "transition_levels": [{"charges": "+1/0", "above_valence_band_eV": 4.24, "below_conduction_band_eV": 0.74}]}, "ground_state": {"method": "r²SCAN", "program": "our DFT code", "energy_above_hull_meV_per_atom": 19, "magnetic_order": "none"}, "notes_on_the_results": {"notes": ["VASP then ran HSE06 on two of the defect's structures and on the perfect cell, with the atoms held. Those are the states that were stable in r²SCAN or might become so, and the hybrid hasn't tested any other charge. The valence-band top is the perfect cell's highest level, moved by r²SCAN's step from its k-point to the true top, and the gap of 5.0 eV is HSE06's by our DFT code.", "As the Fermi level rises through the gap, the defect's charge goes from +1 to 0. (+1/0) lies 4.24 eV above the valence-band top and 0.74 eV below the conduction-band bottom. No negative state was found to be stable in the gap.", "Counting from the valence-band top, the study from r²SCAN's energies, in the same gap, has (+1/0) at 4.00 eV.", "At a charge of +1, it has 6 O at 1.90 to 1.97 Å, where Mg had 6 O at 2.03 to 2.13 Å. At a charge of 0, with one unpaired electron and 71% of the atoms' spin on one V, it has 6 O at 1.91 to 1.96 Å, where Mg had 6 O at 2.03 to 2.13 Å.", "At a charge of 0, HSE06 leaves a force of 3.0 eV/Å, net of any in the perfect cell, on an atom, so that state might gain up to some tenths of an eV by relaxing.", "At a charge of −1 the extra electrons spread widely from each of the search's usual starting structures that settled in PBEsol, whose conduction band lies too low. A DX centre isn't ruled out.", "The remaining notes are on the crystal's structure and ground state.", "The crystal lies 19 meV per atom above another structure of this formula, one from the Materials Project in space group Cmce."], "on_the_method": {"known_error": "Twenty donors' levels were 0.13 eV from measured ones on average, but the eight deeper than 0.1 eV were 0.3 off and the worst 1.2."}}, "run_times": {"this_property": ["Our DFT code, r²SCAN single point (13 atoms, 4×4×4 k-mesh): 5 s on 4 vCPUs (AMD EPYC).", "Our DFT code, HSE06 single point with band energies (13 atoms, 50 k-points, bands at 4 k-points): 32 s on 16 vCPUs (AMD EPYC).", "Our DFT code, r²SCAN single point with band energies (13 atoms, 5×5×5 k-mesh, bands at 4 k-points): 6 s on 4 vCPUs (AMD EPYC).", "Our DFT code, r²SCAN DFPT Γ-point phonons, permittivity and Born charges with their ground state (13 atoms, 4×4×4 k-mesh, further k-points of its own for the field's response): 18 s on 16 vCPUs (AMD EPYC).", "pydefect, finite-size charge corrections, 11 runs: 2 to 4 s each on 4 vCPUs (AMD EPYC), summing to 31 s.", "Its runs, timed or not, include those on the perfect crystal, and the semilocal search for the defect's structures."]}}